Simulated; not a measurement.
{"material": "amorphous SiO₂/largely crystalline HfO₂ with an oxide layer of 50% Ag and 50% Tl", "family": "dipole layers between amorphous silica and largely crystalline hafnia", "design": {"dopant": "Ag", "codopant": "Tl", "share": 50}, "added_cations_1e14_per_cm2": {"Ag": 3.63, "Tl": 3.63}, "method": "Learned potentials made this structure. NEP89 quenched the two films, and PET-MAD relaxed them, and then, with every mass set to 25 u, melted the middle of the stack at 5000 K, held it at 3200 K for 4.5 ps, cooled it to 1400 K in 9 ps and then to 100 K, and relaxed it. r²SCAN in our DFT code at 500 eV (PAW, Γ point, dipole correction) then relaxed it for up to 12 steps, towards 0.12 eV/Å. Atoms tagged 0 stayed where the potentials put them, and those tagged 2 moved as one body. The undoped stacks' and crystalline oxides' values were calculated beforehand in our DFT code, with the same PAW files. A threshold shift is the vacuum step of a blank, which is the same stack with a layer of HfO₂, less this stack's.", "check_against_measurements": {"summary": "This method missed its check against measured shifts twice. At first, against the stack with no layer, only three of La, Al, Y, Mg and Sc had the right sign, where four were asked. The blank was brought in after that, and Ti, Ta, Sr and three lanthanides were tried, the last with Y standing in for them in the melt. Differences between layers were then 0.32 V off (root mean square), where 0.25 was allowed and predicting no change gives 0.44. Against the blank, ten of the 11 shifts were too negative, and two of the three measured as positive weren't reproduced. The most negative shift was about twice the largest reported for it, and for the four new elements with negative measured shifts, differences were no better than predicting none. So the check supports a large change's direction, and not its size. Most measured doses are unknown, and two values are inferred from abstracts. The other elements, and the gap, thickness and energy, are unchecked.", "properties": {"threshold shift": {"bar": "missed, with differences between layers 0.32 V off, where 0.25 was allowed and predicting no change gives 0.44, and two of three measured positive shifts not reproduced", "least_change_taken_as_resolved": "0.75 V"}}}, "limits": "There is no silicon channel, gate metal or fixed charge, and the layer was put at the interface by hand. The potentials have no explicit long-range electrostatics. PET-MAD's energies favour large dipoles more than r²SCAN's do, so it probably exaggerates differences between layers. The slab's free faces can set its gap. The melt's height is fixed by an assumed volume for each oxide, which the added thickness mostly repeats.", "zero_of_the_shifts": "The blank only adds HfO₂ to HfO₂, which should shift nothing, yet its vacuum step lies 0.26 ± 0.05 V from that of the stack with no layer, for an unknown cause. So the zero of these shifts is unsure by about that much, and those from the blank were mostly more negative than the measured ones.", "cells": 123, "threshold_shift_V": {"mean": -0.949, "standard_error": 0.081}, "added_thickness_angstrom": {"mean": 2.26, "standard_error": 0.024}, "slab_gap_r2SCAN_plus_HSE06_opening_eV": {"mean": 3.441, "standard_error": 0.05}, "energy_per_cation_from_crystalline_oxide_eV": {"mean": -0.414, "standard_error": 0.031}, "single_cells_shifts_V": [-0.38, -1.23, -1.44, -3.1, -2.32, -2.94, -1.91, -0.1, -0.79, -1.99, -1.79, -0.95, -0.64, 0.68, -1.65, -0.44, -1.06, -1.34, -1.35, -1.0, 0.6, 0.12, -1.2, -1.31, -2.1, 0.03, -0.89, -1.34, 0.19, -1.9, -2.96, -0.43, -0.98, -0.82, -0.73, -0.28, -0.55, -2.59, -1.41, 0.12, -1.19, -1.57, -2.8, -0.83, 0.21, -0.07, 0.56, -0.03, -0.46, -0.75, -0.1, -0.43, -0.35, -0.67, -1.2, -1.77, -0.68, -2.18, -1.61, -2.07, -0.15, -4.24, -0.16, 0.36, -2.46, -0.35, -1.34, 0.4, -1.0, -0.72, -1.38, -2.05, -0.14, 0.17, -2.5, -1.15, -1.69, -1.12, -0.37, -0.8, 0.16, -1.19, -2.51, -0.36, -1.33, -1.29, -0.71, -0.61, -0.64, 0.52, 0.01, -1.0, -1.74, -0.66, -1.25, -1.56, -0.71, -0.59, -0.58, -0.57, -0.64, -0.67, 0.48, -0.13, -1.5, -0.98, -2.6, -0.52, -0.7, -0.49, -0.6, -1.03, -1.7, -0.6, -0.44, -0.46, 0.05, 0.47, -1.64, -1.06, -1.75, 0.12, -0.87], "report": "Means over 123 cells, each ± its standard error. Learned potentials melted, quenched and relaxed them, and r²SCAN relaxed their middles further.\nLeft out: 4 because an atom of the melt reached an outer face; 1 because the gap was under 0.2 eV.\nThreshold shift from the blank: −0.95 ± 0.08 V. Single cells scatter by 0.90 V, with quartiles of −1.42, −0.80 and −0.37 V.\nThat is a dipole of −0.35 ± 0.03 D for each added cation, counted positive where the hafnia's side is positive.\nFrom the stack with no layer, the shift would be −0.67 ± 0.08 V. The check against measurements didn't settle which zero is better.\nFormal ionic charges on the same atoms, with no electronic screening, would give −3.25 ± 0.38 V from the blank.\nIn 4 of the cells, HSE06 at fixed atoms moves the shift by −0.10 ± 0.03 V. That isn't included.\nNo measured shift was compared for Ag.\nNo measured shift was compared for Tl.\nAg: effective coordination number 2.7, with Ag–O bonds of 2.26 Å. Of its oxygens, 53% also bind Si and 57% Hf. Its depths have a standard deviation of 1.9 Å.\nTl: effective coordination number 3.3, with Tl–O bonds of 2.61 Å. Of its oxygens, 44% also bind Si and 65% Hf. Its depths have a standard deviation of 1.7 Å.\nAgainst the stack with no layer, Si–O–Si bridges change by +0.9 ± 0.2 a cell, and oxygens on just one Si by −1.5 ± 0.3. Against the blank, whose HfO₂ itself opens about two bridges, they change by +2.9 ± 0.2 and −5.5 ± 0.3.\nThickness added to the stack with no layer: +2.26 ± 0.02 Å. The melt was held 2.27 Å taller, by an assumed 31.3 Å³ for each added cation with its oxygen, so this thickness mostly repeats an input.\nGap of the whole slab: 3.44 ± 0.05 eV, against 5.09 in the blank. It is r²SCAN's mean of 2.53 eV, plus the 0.91 eV that HSE06 adds in 4 of the cells.\nIn r²SCAN the highest filled state lies 49% on O, 38% on Ag, 9% on Tl, with 3% in the two unmelted outer layers. In r²SCAN the lowest empty state lies 36% on O, 34% on Ag, 20% on Tl, 7% on Hf, with 8% in the two unmelted outer layers. A state's shares are as our DFT code divides it among the atoms, and another division would give other shares.\nEnergy to take in a cation from Ag₂O (space group 224, relaxed in r²SCAN in VASP) and Tl₂O (space group 166, at its PBEsol structure): −0.41 ± 0.03 eV. It includes what the fast quench leaves in the glass.\nr²SCAN's root mean square force on the melted atoms was 0.21 eV/Å before it relaxed them. The largest force left in a cell has a median of 0.11 eV/Å, and is at most 1.70.", "run_times": ["melt and quench of 2 cells with the learned potential PET-MAD, 64 runs (156 atoms): 1,989 to 6,281 s each on 4 vCPUs (AMD EPYC, Intel Xeon).", "r²SCAN relaxation in our DFT code, 124 runs (156 atoms): 122 to 889 s each on 16 vCPUs (AMD EPYC, Intel Xeon).", "HSE06 single point in our DFT code, 4 runs (156 atoms): 450 to 810 s each on 16 vCPUs (AMD EPYC, Intel Xeon)."]}